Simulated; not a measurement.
{"formula": "La2SiO4Se", "space_group": "Pbcm", "property": "lattice thermal conductivity", "of": {"temperature_K": 300}, "method": {"name": "the phonons' Boltzmann equation with three-phonon, four-phonon and isotope scattering, and wave-like tunnelling between branches, on forces from r²SCAN", "program": "The DFT code, phono3py 4.13 and FourPhonon 1.3, with our own scripts for the force constants", "known_error": "In our test of r²SCAN near 300 K on 44 crystals that are bonded in three dimensions, it lay typically 13% above single crystals' measured values and 50% above polycrystals', and one in ten was off by a factor of 2."}, "notes": ["The crystal is taken as perfectly ordered, and any mixing of its elements on one kind of site, as in a solid solution, would usually lower the conductivity, and greatly if their masses differ widely.", "The conductivity is a mean over directions, for the perfect lattice as it is at 0 K, whether or not that survives to this temperature.", "The force constants were fitted to the forces in 46 randomly displaced supercells, with Born charges found by perturbation theory with r²SCAN.", "The strongest bonds set the cubic forces' share, which says little of a loosely held atom.", "The carriers' medians are weighted by the heat that each mode carries, and that of the free path needn't be the product of the other two. These medians follow whichever modes still carry the heat, so more scattering can raise them.", "Branches are counted from the lowest at each wavevector.", "The phonons' mesh has 245 wavevectors, and a listed mode's share of the heat is that of all its equivalent wavevectors together. The modes nearest Γ also stand for the longer waves that the mesh misses, so their shares, and those of the lowest frequencies, depend on the mesh.", "Tunnelling between branches is in the conductivity, and is left out of the shares of the heat and of the medians.", "The grains' walls are taken to scatter every phonon. The values by axis within one grain have the bulk crystal's tunnelling.", "An element's sites are numbered in the order in which the structure lists them.", "Wavevectors q are in the reciprocal axes of the conventional cell.", "The remaining notes are on the crystal's structure and ground state.", "The gap in r²SCAN is typically 20 to 30% too narrow, by our tests."], "structure": {"cell": {"a": 6.303, "b": 7.346, "c": 11.221}, "sites": [["La", "4c", 0.1067, 0.25, 0], ["La", "4d", 0.3754, 0.5381, 0.25], ["Si", "4c", 0.6114, 0.25, 0], ["O", "8e", 0.2341, 0.5789, 0.0325], ["O", "8e", 0.4529, 0.2313, 0.6154], ["Se", "4d", 0.0803, 0.8989, 0.25]], "relaxed_in": "r²SCAN", "starting_structure": "a calculated one from the Materials Project"}, "values": {"conductivity_W_per_m_K": 2.2, "conductivity_by_axis_W_per_m_K": {"a": 1.9, "b": 2.5, "c": 2.1}, "isotopically_pure_conductivity_W_per_m_K": 2.2, "conductivity_in_100_nm_grains_W_per_m_K": 1.7, "conductivity_by_axis_within_one_100_nm_grain_W_per_m_K": {"a": 1.6, "b": 2.0, "c": 1.6}, "frequency_below_which_heat_is_carried_in_100_nm_grains_cm-1": {"50%": 76, "90%": 344}, "percent_of_heat_by_the_lowest_three_branches_in_100_nm_grains": 34, "lattice_thermal_diffusivity_mm2_per_s": 1.1, "isochoric_heat_capacity_MJ_per_m3_K": 1.96, "heat_carriers": {"median_free_path_nm": 7.5, "median_speed_km_per_s": 2.0, "median_lifetime_ps": 4.6, "percent_of_heat_capacity_that_carries_half_the_heat": 1.8}, "frequency_below_which_heat_is_carried_cm-1": {"50%": 53, "90%": 299}, "percent_of_heat_by_frequency_cm-1": {"0 to 50": 48, "50 to 100": 19, "100 to 150": 11, "150 to 200": 7, "200 to 250": 2, "250 to 300": 3, "300 to 350": 2, "350 to 400": 1, "400 to 450": 2, "450 to 500": 2, "over 500": 3}, "percent_of_heat_by_branch": {"1": 15, "2": 20, "3": 10, "4": 7, "5": 3, "6": 1, "7 to 96": 44}, "modes_that_carry_the_most_heat": [{"branch": 3, "at": "q = (0, 0, 1/5)", "equivalent_wavevectors": 2, "frequency_cm-1": 32, "speed_km_per_s": 4.8, "lifetime_ps": 31, "percent_of_heat": 3.8}, {"branch": 2, "at": "q = (0, 0, 1/5)", "equivalent_wavevectors": 2, "frequency_cm-1": 18, "speed_km_per_s": 2.9, "lifetime_ps": 74, "percent_of_heat": 3.3}, {"branch": 3, "at": "q = (0, 1/7, 0)", "equivalent_wavevectors": 2, "frequency_cm-1": 34, "speed_km_per_s": 5.0, "lifetime_ps": 20, "percent_of_heat": 3.0}, {"branch": 2, "at": "q = (0, 1/7, 0)", "equivalent_wavevectors": 2, "frequency_cm-1": 18, "speed_km_per_s": 2.7, "lifetime_ps": 67, "percent_of_heat": 2.9}, {"branch": 4, "at": "q = (1/7, 0, 0)", "equivalent_wavevectors": 2, "frequency_cm-1": 42, "speed_km_per_s": 4.8, "lifetime_ps": 17, "percent_of_heat": 2.9}, {"branch": 2, "at": "q = (1/7, 0, 1/5)", "equivalent_wavevectors": 4, "frequency_cm-1": 30, "speed_km_per_s": 2.6, "lifetime_ps": 22, "percent_of_heat": 1.7}, {"branch": 2, "at": "q = (1/7, 1/7, 0)", "equivalent_wavevectors": 4, "frequency_cm-1": 29, "speed_km_per_s": 2.7, "lifetime_ps": 19, "percent_of_heat": 1.6}, {"branch": 1, "at": "q = (0, 0, 1/5)", "equivalent_wavevectors": 2, "frequency_cm-1": 16, "speed_km_per_s": 2.7, "lifetime_ps": 41, "percent_of_heat": 1.6}], "heat_capacity_weighted_anharmonic_linewidth_percent_of_frequency": 1.9, "cubic_forces_at_classical_thermal_displacements_percent_of_harmonic": 15, "four_phonon_percent_of_heat_carrying_phonons_scattering": 6, "tunnelling_percent_of_conductivity": 12}, "ground_state": {"method": "r²SCAN", "program": "dft", "energy_above_hull_meV_per_atom": 0, "magnetic_order": "none"}, "notes_on_the_results": {"notes": ["The conductivity would be 6% higher without four-phonon scattering, and unchanged in the relaxation-time approximation.", "Our own correction for the longest sound waves, which phono3py's mesh samples poorly, gives 12% of the conductivity.", "Tunnelling isn't calculated again for the mean values without four-phonon scattering, with one isotope of each element and in grains, but is held at 0.26 W/(m K).", "By the fitted force constants, the lowest optical mode at Γ is 38 cm⁻¹, with 83% of its kinetic energy on La (82% on La1); and the lowest mode of the waves that double the cell, at q = (1/2, 0, 0), is 27 cm⁻¹, with 92% of its kinetic energy on La (65% on La1 and 27% on La2). Under 40 cm⁻¹ the fit can be off by tens of cm⁻¹, and can hide a weak instability.", "A separate calculation of its harmonic spectrum, by frozen waves, found no imaginary mode at its own wavevectors."]}, "run_times": {"this_property": ["Drawing of randomly displaced supercells: 3 s on 4 vCPUs (AMD EPYC).", "r²SCAN single point, 50 runs: from 10 s (96 atoms, 2 k-points) to 1.8 min (160 atoms, 6 k-points) on 16 vCPUs (AMD EPYC), summing to 31 min.", "r²SCAN DFPT permittivity and Born charges with their ground state (32 atoms, 36 k-points, further k-points of its own for the field's response): 73 s on 16 vCPUs (AMD EPYC).", "phono3py and FourPhonon, phonon Boltzmann transport with three-phonon scattering and randomly sampled four-phonon processes, after a fit of force constants to given forces (32 atoms, 245 three-phonon q-points): 8.5 min on 16 vCPUs (AMD EPYC).", "Together these used 11 vCPU-hours."]}}